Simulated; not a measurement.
{"formula": "Co3Ir", "space_group": "Cmmm", "property": "orbital make-up of the electronic states", "method": {"name": "r²SCAN, with Löwdin's projections of the states", "program": "our DFT code", "known_error": "In our tests on 61 crystals, our DFT code and VASP agreed within 0.05 eV on a centre and 1 point on a share nine times in ten, but another choice of orbitals often changes a share by 10 to 60% of itself, and typically moves a centre by 0.1 eV, or by 0.3 for an early metal's d and 0.7 for a metal's p."}, "notes": ["Our DFT code projects the states on free atoms' orbitals, made orthogonal by Löwdin's method, and our own script averages over energy, so counts and shares are approximate.", "A shell's centre is the mean energy of the middle 80% of its filled states, over all its element's atoms, and its marks are the means around their 10% and 90% points. Its count includes its share of the bonds, so a formally empty shell has one too.", "Energies are from the Fermi level, and states are counted down to −12 eV. A shell may have gaps between its marks, so its centre is a mean and needn't be a level. Weight in a distant band can pull a mark far out, and the centre too.", "Densities of states are of both spins, and are converged to about 5%, except beside narrow peaks and in dips. Those at the Fermi level are averaged over about 0.1 eV, so beside a steep edge they take in its tail.", "The rest of the states lies in shells that aren't named, such as most elements' outer s, or in no orbital, as between the atoms. Most metals' empty p shells aren't projected on, so their neighbours' counts and shares take in part of that weight.", "These states are calculated without spin–orbit coupling, which would split Ir 5d.", "The remaining notes are on the crystal's structure and ground state.", "r²SCAN puts the magnetic metals Cr, Fe and Co too low in energy beside many of their compounds, so one that has been made can seem unstable, most of all where that element is among its competing phases.", "The magnetic orders were compared without spin–orbit coupling, which is strong on Ir, and can change which is lowest.", "r²SCAN can give a metal moments that are too large, or that the real one lacks, and can choose the wrong order."], "caution": "The crystal's structure or ground state is in some doubt; see the notes after the results.", "values": {"filled_shells": {"Co 3d": {"electrons_per_atom": 7.7, "centre_eV": -2.97, "lower_mark_eV": -5.2, "upper_mark_eV": -0.9}, "Ir 5d": {"electrons_per_atom": 8.1, "centre_eV": -3.74, "lower_mark_eV": -6.2, "upper_mark_eV": -0.9}}, "states_at_the_fermi_level_per_eV_per_atom": 0.83, "mean_states_per_eV_per_atom_in_ranges_from_the_fermi_level": {"−1.5 to 0 eV": 1.06, "−0.3 to 0 eV": 0.78, "0 to 0.3 eV": 0.95, "0 to 1.5 eV": 1.13}, "shares_at_the_fermi_level_percent": {"Co 3d": 68, "Ir 5d": 22, "the rest": 10}, "states_at_the_fermi_level_per_eV_per_atom_of_its_element": {"Co 3d": 0.76, "Ir 5d": 0.72}}, "structure": {"cell": {"a": 5.147, "b": 7.13, "c": 2.63}, "sites": [["Co", "2a", 0, 0, 0], ["Co", "4f", 0.25, 0.25, 0.5], ["Ir", "2b", 0.5, 0, 0]], "relaxed_in": "r²SCAN", "starting_structure": "a calculated one from the Alexandria database"}, "ground_state": {"method": "r²SCAN", "program": "our DFT code", "energy_above_hull_meV_per_atom": 39, "magnetic_order": "ferromagnetic"}, "notes_on_the_results": {"notes": ["Within 1.5 eV of the Fermi level the density of states, per eV and atom and averaged over about 0.1 eV, is highest (1.61) at −1.20 eV. Within 1.5 eV of the Fermi level it is lowest (0.76) at −0.40 eV.", "The remaining notes are on the crystal's structure and ground state.", "Another structure of this formula, one built by analogy with a form of Mn₃Ir, in space group P6_3/mmc, lies 23 meV per atom below the crystal."]}, "run_times": {"this_property": ["Our DFT code, r²SCAN single point with density of states (4 atoms, 1,053 k-points, 6,400-point k-mesh for the density of states, spin-polarised): 28 s on 16 vCPUs (AMD EPYC)."]}}